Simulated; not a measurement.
{"formula": "Rh3In3Ga", "space_group": "R-3m", "property": "electric field gradients and quadrupole couplings", "method": {"name": "r²SCAN", "program": "dft", "known_error": "In our tests on 74 crystals, 83 quadrupole couplings of various elements lay typically 10% from the measured ones, and within 25% four times in five, though small ones can be far off."}, "notes": ["The gradients are for atoms at rest. Vzz is the tensor's principal value of largest size. A coupling is the size of eQVzz/h, for the isotope's tabulated quadrupole moment Q (Stone, IAEA, INDC(NDS)-0833, 2021).", "Spin–orbit coupling is left out, which can move the gradients at and beside In. In our tests it moved some heavy elements' by next to nothing, and Bi's in Bi₂Se₃ by over half."], "caution": "Some of these results are doubtful; see the notes after them.", "values": {"sites": {"Rh": {"Vzz_1e21_V_per_m2": 2.66, "asymmetry": 0.71}, "In": {"Vzz_1e21_V_per_m2": 16.1, "asymmetry": 0.31, "isotope": "115In", "quadrupole_coupling_size_MHz": 301, "highest_NQR_line_MHz": 49.8}, "Ga": {"Vzz_1e21_V_per_m2": 7.71, "asymmetry": 0.0, "Vzz_axis": "along c", "isotope": "69Ga", "quadrupole_coupling_size_MHz": 31.9, "highest_NQR_line_MHz": 15.9}}}, "structure": {"cell": {"a": 8.781, "c": 5.543}, "sites": [["Rh", "9d", 0.5, 0, 0.5], ["In", "9e", 0.5, 0, 0], ["Ga", "3a", 0, 0, 0]], "relaxed_in": "r²SCAN", "starting_structure": "a calculated one from the Alexandria database"}, "ground_state": {"method": "r²SCAN", "program": "dft", "energy_above_hull_meV_per_atom": 83, "magnetic_order": "none"}, "notes_on_the_results": {"notes": ["By Löwdin's projections, Ga's p orbital along the axis of Vzz holds 0.60 electrons, and the two across it 0.74 each on average. These counts move charge from anions to cations, so they compare only between sites with like neighbours, and to about 0.03 electron. In our tests an imbalance of under 0.2 electron followed the gradient poorly.", "At Rh and In, a coarser mesh of k-points may change the gradient by up to a quarter, or by 0.04 × 10²¹ V/m² where it is small."]}, "run_times": {"this_property": ["r²SCAN single point with electric field gradients (7 atoms, 15×15×15 k-mesh): 10 s on 16 vCPUs (AMD EPYC).", "r²SCAN single point with electric field gradients (7 atoms, 12×12×12 k-mesh): 24 s on 4 vCPUs (AMD EPYC).", "r²SCAN single point (7 atoms, 9×9×9 k-mesh): 18 s on 4 vCPUs (AMD EPYC).", "Together these used 5.5 vCPU-minutes."]}}